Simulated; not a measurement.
{"formula": "Li2NiO3", "space_group": "C2/m", "property": "electric field gradients and quadrupole couplings", "method": {"name": "r²SCAN+U (U = 2.4 eV on Ni)", "program": "our DFT code", "known_error": "In our tests on 74 crystals, none a known magnet or with a U, 83 quadrupole couplings lay typically 10% from the measured ones, but small ones can be far off, and in four salts with nearly degenerate d orbitals Fe's Mössbauer splittings were mostly 1.6 to 3 times too large."}, "notes": ["The gradients are for atoms at rest. Vzz is the tensor's principal value of largest size. A coupling is the size of eQVzz/h, for the isotope's tabulated quadrupole moment Q (Stone, IAEA, INDC(NDS)-0833, 2021). A site's number counts its element's sites in the structure's order.", "The gradient at Ni is less sure than the known error says. In our repeats of gradients over 0.3 × 10²¹ V/m² that passed our other checks, our DFT code's and VASP's sizes differed by over a quarter at 17 of 48 sites of Ni and 12 of 44 of Ir, against 4% of all others.", "The remaining notes are on the crystal's structure and ground state.", "In a compound of low-spin Fe, Co or Ni without moments, the gap in r²SCAN+U can be too wide as well as too narrow."], "caution": "Some of these results are doubtful; see the notes after them.", "structure": {"cell": {"a": 4.838, "b": 8.369, "c": 4.943, "beta": 109.28}, "sites": [["Li", "2a", 0, 0, 0], ["Li", "2d", 0, 0.5, 0.5], ["Li", "4g", 0, 0.3374, 0], ["Ni", "4h", 0, 0.1669, 0.5], ["O", "4i", 0.2185, 0, 0.725], ["O", "8j", 0.2469, 0.1787, 0.2781]], "relaxed_in": "r²SCAN+U (U = 2.4 eV on Ni)", "starting_structure": "a calculated one from the Materials Project"}, "values": {"sites": {"Li1": {"Vzz_1e21_V_per_m2": -0.189, "asymmetry": 0.03, "Vzz_axis": "towards a neighbouring O", "isotope": "7Li", "quadrupole_coupling_size_MHz": 0.183, "highest_NQR_line_MHz": 0.092}, "Li2": {"Vzz_1e21_V_per_m2": -0.014, "asymmetry": 0.86, "Vzz_axis": "along b", "isotope": "7Li", "quadrupole_coupling_size_MHz": 0.013, "highest_NQR_line_MHz": 0.007}, "Li3": {"Vzz_1e21_V_per_m2": 0.101, "asymmetry": 0.55, "Vzz_axis": "towards a neighbouring O", "isotope": "7Li", "quadrupole_coupling_size_MHz": 0.098, "highest_NQR_line_MHz": 0.051}, "Ni": {"Vzz_1e21_V_per_m2": 0.25, "asymmetry": 0.45, "isotope": "61Ni", "quadrupole_coupling_size_MHz": 0.97, "highest_NQR_line_MHz": 0.501}, "O1": {"Vzz_1e21_V_per_m2": -12.5, "asymmetry": 0.29, "isotope": "17O", "quadrupole_coupling_size_MHz": 7.74, "highest_NQR_line_MHz": 2.29}, "O2": {"Vzz_1e21_V_per_m2": -13.1, "asymmetry": 0.29, "isotope": "17O", "quadrupole_coupling_size_MHz": 8.11, "highest_NQR_line_MHz": 2.39}}}, "ground_state": {"method": "r²SCAN+U", "program": "our DFT code", "energy_above_hull_meV_per_atom": 0, "magnetic_order": "none"}, "notes_on_the_results": {"notes": ["Where the asymmetry is near 1, Vzz's sign and axis say little."]}, "run_times": {"this_property": ["Our DFT code, r²SCAN+U single point with electric field gradients (12 atoms, 448 k-points): 22 s on 4 vCPUs (AMD EPYC)."]}}